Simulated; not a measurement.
{"formula": "NpHI2", "space_group": "Cm", "property": "orbital make-up of the electronic states", "method": {"name": "r²SCAN+rVV10, with Löwdin's projections of the states", "program": "our DFT code", "known_error": "In our tests on 61 crystals, our DFT code and VASP agreed within 0.05 eV on a centre and 1 point on a share nine times in ten, but another choice of orbitals often changes a share by 10 to 60% of itself, and typically moves a centre by 0.1 eV, or by 0.3 for an early metal's d and 0.7 for a metal's p."}, "notes": ["Our DFT code projects the states on free atoms' orbitals, made orthogonal by Löwdin's method, and our own script averages over energy, so counts and shares are approximate.", "A shell's centre is the mean energy of the middle 80% of its filled states, over all its element's atoms, and its marks are the means around their 10% and 90% points. Its count includes its share of the bonds, so a formally empty shell has one too.", "Energies are from the valence-band top, and states are counted down to −12 eV, or −17 for Np 6d and I 5p. A shell may have gaps between its marks, so its centre is a mean and needn't be a level. Weight in a distant band can pull a mark far out, and the centre too.", "In reality the 5f states of Np are much changed by spin–orbit coupling and by correlation, which are left out, so their figures are only a rough guide.", "The shares of the highest filled and the lowest empty state are means over any states that are degenerate with them. Those within 0.3 eV can differ, since a flatter band nearby can outweigh that state.", "The rest of the states lies in shells that aren't named, such as most elements' outer s, or in no orbital, as between the atoms. Most metals' empty p shells aren't projected on, so their neighbours' counts and shares take in part of that weight.", "The d shell of Np is wide enough to take in part of the neighbours' states, so its weight in the filled states can be too high.", "These states are calculated without spin–orbit coupling, which would split I 5p.", "The remaining notes are on the crystal's structure and ground state.", "A partly filled 5f shell has several states in r²SCAN, and a calculation can end in one that is up to 0.1 eV per atom above the lowest, with another gap and another ranking of the magnetic orders.", "The ground state's moments on neptunium are the spins alone, without the orbital moments that spin–orbit coupling brings. The real moments on neptunium, and their order, may be quite different, or they may vanish.", "r²SCAN puts the filled 5f levels of neptunium too high and the empty ones too low, so the real gap may be much wider than r²SCAN's, as it was by 1.5 to 2 eV in our tests of three dioxides.", "With spin–orbit coupling a gap in r²SCAN+rVV10 is usually too narrow, so it needn't be nearer the real one than the gap without.", "r²SCAN+rVV10 can choose the wrong magnetic order, or give one to a crystal that really has none."], "values": {"filled_shells": {"Np 6d": {"electrons_per_atom": 2.1, "centre_eV": null, "lower_mark_eV": null, "upper_mark_eV": -1.8}, "Np 5f": {"electrons_per_atom": 4.2, "centre_eV": -0.2, "lower_mark_eV": -1.4, "upper_mark_eV": 0.0}, "H 1s": {"electrons_per_atom": 1.1, "centre_eV": -3.3, "lower_mark_eV": -4.9, "upper_mark_eV": -2.0}, "I 5p": {"electrons_per_atom": 5.1, "centre_eV": -2.79, "lower_mark_eV": -4.2, "upper_mark_eV": -1.9}}, "shares_within_0.3_eV_of_the_valence_band_top_percent": {"Np 5f": 93, "I 5p": 5, "Np 6d": 2}, "shares_within_0.3_eV_of_the_conduction_band_bottom_percent": {"Np 5f": 85, "Np 6d": 10, "I 5p": 3, "the rest": 2}, "shares_of_the_highest_filled_state_percent": {"Np 5f": 85, "I 5p": 12, "Np 6d": 3}, "shares_of_the_lowest_empty_state_percent": {"Np 5f": 60, "Np 6d": 27, "I 5p": 7, "H 1s": 1, "the rest": 5}}, "structure": {"cell": {"a": 7.096, "b": 4.082, "c": 8.118, "beta": 106.84}, "sites": [["Np", "2a", 0, 0, 0], ["H", "2a", 0.3345, 0, 0.9994], ["I", "2a", 0.5713, 0, 0.7213], ["I", "2a", 0.7559, 0, 0.2785]], "relaxed_in": "r²SCAN+rVV10", "starting_structure": "a calculated one from the Alexandria database"}, "ground_state": {"method": "r²SCAN+rVV10", "program": "our DFT code", "energy_above_hull_meV_per_atom": 0, "magnetic_order": "antiferromagnetic", "kind_of_order_is_decided_in_this_method": false}, "notes_on_the_results": {"notes": ["Part of Np 6d lies far down, among the s bands, which pull its lower mark down to −10.2 eV, and can pull its centre too, which comes out at −3.55 eV, so neither is given as a value.", "The remaining notes are on the crystal's structure and ground state.", "The crystal's structure is within 0.1 Å of space group R3m."]}, "run_times": {"this_property": ["Our DFT code, r²SCAN+rVV10 single point with density of states (16 atoms, 48 k-points, 392-point k-mesh for the density of states, spin-polarised): 7.9 min on 16 vCPUs (AMD EPYC)."]}}